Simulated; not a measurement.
{"formula": "EuAl2Cl8", "space_group": "P2/c", "property": "refractive index and optical absorption", "method": {"name": "r²SCAN+rVV10 by independent particles, moved to HSE06's gap, without excitons, local fields, phonons or spin–orbit coupling", "program": "dft", "known_error": "We have no test on magnets, and in our tests on 54 other crystals with direct gaps over 1.2 eV, it missed the refractive index measured below the gap by 3% on average."}, "notes": ["The onsets share the error of HSE06's gap. In our tests on three rock-salt chalcogenides of divalent europium, HSE06's gap was 1 to 1.5 eV narrower than the measured one, and we have no test on its other compounds.", "The remaining notes are on the crystal's structure and ground state.", "r²SCAN can make the volume of a compound of divalent Eu 5% too small.", "r²SCAN puts europium's filled 4f states too high, so the real gap may be much wider than r²SCAN's.", "r²SCAN+rVV10 can choose the wrong magnetic order, or give one to a crystal that really has none."], "caution": "Some of these results are doubtful; see the notes after them.", "values": {"refractive_index_at_long_wavelengths": 1.64, "electronic_permittivity": 2.69, "refractive_index_at_589_nm": 1.66, "refractive_index_at_589_nm_by_polarisation": {"at 4° from a": 1.65, "nearly perpendicular to the ab plane": 1.66, "along b": 1.67}, "birefringence_at_long_wavelengths": 0.02, "birefringence_at_589_nm": 0.021, "abbe_number": 50, "onset_of_direct_absorption_at_1_per_μm_eV": 4.27, "onset_above_band_gap_eV": 0.28, "onset_of_direct_absorption_at_10_per_μm_eV": 8.94, "direct_absorption_at_589_nm_per_μm": 0, "efficiency_of_an_ideal_solar_cell_0.5_μm_thick_by_direct_absorption_percent": 0.0}, "structure": {"cell": {"a": 6.687, "b": 6.927, "c": 12.783, "beta": 92.29}, "sites": [["Eu", "2e", 0, 0.1696, 0.25], ["Al", "4g", 0.1807, 0.2559, 0.9137], ["Cl", "4g", 0.1242, 0.1697, 0.6185], ["Cl", "4g", 0.2645, 0.4924, 0.3278], ["Cl", "4g", 0.2329, 0.327, 0.076], ["Cl", "4g", 0.351, 0.0086, 0.8676]], "relaxed_in": "r²SCAN+rVV10", "starting_structure": "a calculated one from the Materials Project"}, "ground_state": {"method": "r²SCAN+rVV10", "program": "dft", "energy_above_hull_meV_per_atom": 0, "magnetic_order": "ferromagnetic", "kind_of_order_is_decided_in_this_method": false}, "notes_on_the_results": {"notes": ["Every transition is moved up by 2.16 eV, which makes the least direct gap 4.01 eV, as in HSE06. That is also its band gap, to within 0.02 eV.", "The transition across r²SCAN+rVV10's least direct gap, at Γ, is weak: its Kane energy 2|p|²/m is 0.07 eV, as a mean over polarisations. That is summed over the 14 transitions within about 0.03 eV of the lowest. No transition at that point up to 3.0 eV higher has a mean Kane energy of 1 eV.", "Some polarisation reaches 1 per μm at 4.23 eV, and at 4.32 eV all of them do, a spread of 0.10 eV. The first polarisation lies perpendicular to the ab plane and the last along a, 90° apart.", "Up to 11 eV, the mean ε₂, smoothed, has a peak of 0.41 at 5.0 eV.", "The shift exceeds the gap that it corrects, so the strength of the absorption near the edge is uncertain. Where that absorption is strong, the index is uncertain too, even at long wavelengths. In a magnet one shift for all transitions is crude, and those within an ion's own shell, which colour many such crystals, are missing. Local fields would lower the index and the absorption most for light polarised perpendicular to its layers. In our tests on four layered semiconductors, that index less the one within the layers was 0.2 to 0.6 too high, so a large birefringence may be half the real one, and a small one many times too small or of the wrong sign. r²SCAN+rVV10 misplaces the f levels of Eu, so the transitions from or to them are unreliable.", "The remaining notes are on the crystal's structure and ground state.", "The magnetic order is undecided, since the lowest states are too close to rank with confidence.", "The gap depends on the order: in r²SCAN+rVV10 and on the same k-points, another state, with opposed spins and no net moment, has a gap that is 0.10 eV wider."]}, "run_times": {"this_property": ["HSE06 single point with band energies (22 atoms, 12 k-points, bands at 6 k-points, spin-polarised): 64 s on 16 vCPUs (AMD EPYC).", "r²SCAN+rVV10 single point with independent-particle optics, 2 runs (22 atoms, 64 k-points, spin-polarised): 76 s (1 k-point for the optics, 64 empty bands) and 37 min (130 empty bands) on 16 vCPUs.", "Together these used 10 vCPU-hours."]}}